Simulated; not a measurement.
{"formula": "AlTaO4", "space_group": "Pbcn", "property": "point defect", "of": {"defect": "F on O's site", "site": ["O", "8d", 0.2261, 0.1873, 0.081]}, "method": {"name": "r²SCAN supercell at one k-point, searched from several starting structures in PBEsol, corrected for its size, and set against HSE06's band edges", "program": "VASP 6.6.1, with our DFT code for the band edges and the permittivity, and pydefect 0.10.1 for the correction", "known_error": "Twenty donors' levels were 0.15 eV from measured ones on average, but the seven deeper than 0.1 eV were 0.4 off and the worst 1.4; formation energies were 0.5 eV off for Schottky and Frenkel pairs, nearly all in halides, and a like calculation of neutral oxygen vacancies was 0.8 eV off."}, "notes": ["Charges from +1 to −1 were calculated, in a supercell of 96 atoms whose images lie 9.5 Å apart. There, at one mean-value k-point, away from Γ, VASP relaxed nine defect structures with PBEsol, and then, with r²SCAN, the best at each charge that the defect held. A relaxation stops, often at its first step in the second functional, once it is predicted to gain under 4 meV more in the first or 8 meV in the second, and that gain is counted. One that runs out of steps may have up to 50 meV left. The size correction (after Kumagai and Oba) uses a static permittivity of 17 to 46 by axis. Of two sites it is on the one that is lowest at a charge of +1, by 0.19 eV in PBEsol. Its other charges were started only there, and on another site its levels may differ.", "Only the nearest neighbours are listed, so longer bonds may be left out. In such a compound of Ta, HSE06's gap may be too wide as well as too narrow, and the levels' depths err with it. The edges' error also passes into the formation energies of charged states, and of those with a shallow or localised carrier.", "The remaining notes are on the crystal's structure and ground state.", "In a wide-gap oxide of Ti, V, Nb, Ta, Mo or W, the gap in r²SCAN is typically 0 to 15% below the measured edge of absorption, by our tests."], "caution": "Some of these results are doubtful; see the notes after them.", "structure": {"cell": {"a": 4.473, "b": 11.286, "c": 4.759}, "sites": [["Al", "4c", 0, 0.0651, 0.25], ["Ta", "4c", 0, 0.3319, 0.25], ["O", "8d", 0.2261, 0.1873, 0.081], ["O", "8d", 0.2329, 0.0573, 0.5771]], "relaxed_in": "r²SCAN", "starting_structure": "a measured one from the Crystallography Open Database"}, "values": {"host_band_gap_eV": 4.96, "stable_charges": [1, 0], "further_charges_may_be_stable": true, "transition_levels": [{"charges": "+1/0", "above_valence_band_eV": 4.5, "below_conduction_band_eV": 0.46, "kind": "electron localised at the defect"}], "formation_energy_with_fermi_level_at_valence_band_top_eV": {"+1": -3.53, "0": 0.97}, "formation_energy_with_fermi_level_in_mid_gap_eV": -1.05, "growth_for_these_energies": {"favours_the_defect": "most", "chemical_potentials_from_elements_at_0_K_eV": {"F": -4.49, "O": -4.28}, "in_equilibrium_with": ["solid Ta₂O₅ (structure by analogy)", "solid AlF₃ from the Materials Project", "solid Al₂Ta₆O₁₁ from our own calculations"]}, "unpaired_electrons": {"+1": 0, "0": 1}, "capture_of_a_carrier": {"charge_before": 0, "captures": "hole", "zero_phonon_line_eV": 4.5, "relaxation_energy_eV": 0.87, "mean_phonon_energy_meV": 93, "huang_rhys_factor": 9.4, "classical_barrier_to_nonradiative_capture_eV": 3.76, "emission_peak_if_radiative_eV": 3.62, "emission_width_at_300_K_eV": 0.69}}, "ground_state": {"method": "r²SCAN", "program": "our DFT code", "energy_above_hull_meV_per_atom": 0, "magnetic_order": "none"}, "notes_on_the_results": {"notes": ["Aligned by the mean electrostatic potential, HSE06's valence-band top lies 0.79 eV below r²SCAN's, and its conduction-band bottom 0.28 eV above r²SCAN's, whose gap is 3.88 eV with the supercell's settings. These values leave out spin–orbit coupling, which narrows the ground state's gap by 0.02 eV. Unless it is said below, a deep level stays put while those edges move, so its depth changes by that edge's shift.", "At the level (+1/0) the electron is localised on a single Ta (one with 1 F and 5 O neighbours). Its energy is taken from the orbital that it fills, in the distorted cell with that orbital empty, since r²SCAN would spread it out, and moves with the conduction-band bottom from r²SCAN to HSE06. It isn't known whether the defect can turn negative, since no starting structure put a second electron into the first one's distortion.", "At a charge of +1, it has 1 Al at 1.94 Å and 2 Ta at 2.22 to 2.24 Å, where O had 1 Al at 1.89 Å and 2 Ta at 2.01 to 2.08 Å. At a charge of 0 the defect has the localised electron. 71% of its orbital is on one Ta. The Ta's 5 bonds to O, of 1.85 to 2.06 Å, lengthen by between 0.04 and 0.07 Å, and its bond to F, of 2.24 Å, hardly changes.", "At a charge of 0 the defect can capture a hole from the valence-band top, which frees 4.50 eV. The atoms then move, by 1.2 amu^½ Å in mass-weighted distance, and give 0.87 eV to phonons, so the emission peaks at 3.62 eV. Of that relaxation, 0.36 eV is the correction for the cell's size, mostly for the ions' polarisation beyond it. The motion and its forces are only those within the cell. By the forces that set off that motion, the phonons' mean energy is 93 meV, and so the Huang–Rhys factor is 9.4. That makes the band 0.67 eV wide at half its height in the cold, and 0.69 eV at 300 K. The two states' parabolas cross 3.8 eV up, which is the classical barrier to capture without light. Any error in HSE06's gap passes into these energies. Stiff modes rule the phonons' mean energy, so the Huang–Rhys factor is a lower bound. The hole is taken from its band's edge, though by this method it first traps itself in this crystal, by 0.70 eV, which would lower the zero-phonon line by as much. In our tests in GaN, this method's emission peaks were 0.15 to 0.9 eV too low.", "At a charge of −1 the extra electrons spread widely from each of the search's usual starting structures that settled in PBEsol, whose conduction band lies too low. So four distorted starting structures were relaxed again at a k-point where that band lies 0.19 eV higher. None gave a settled structure with those electrons localised in the gap. A DX centre isn't ruled out.", "By this method an electron also traps itself in the perfect crystal, by 0.25 eV, so no more than the rest of its depth binds it to the defect.", "F₂ and O₂ are taken as no richer than at 1000 K and 1 bar, and all else is at 0 K. With the Fermi level less than 3.53 eV above the valence-band top its energy is below zero, so it would form until it had pushed the Fermi level back."]}, "run_times": {"this_property": ["Our DFT code, r²SCAN single point (24 atoms, 40 k-points): 12 s on 4 vCPUs (Intel Xeon Platinum 8259CL).", "Our DFT code, HSE06 single point with band energies (24 atoms, 30 k-points, bands at 3 k-points): 61 s on 16 vCPUs (AMD EPYC).", "Our DFT code, r²SCAN single point with band energies (24 atoms, 108 k-points, bands at 4 k-points): 14 s on 4 vCPUs (AMD EPYC).", "Our DFT code, r²SCAN DFPT Γ-point phonons, permittivity and Born charges with their ground state (24 atoms, 40 k-points, further k-points of its own for the field's response): 39 s on 16 vCPUs (AMD EPYC).", "pydefect, finite-size charge corrections, 11 runs: 2 to 4 s each on 4 vCPUs, summing to 29 s.", "Its runs, timed or not, include those on the perfect crystal, and any on an element, but not those behind its hull of competing phases."]}}